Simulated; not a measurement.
{"film": "amorphous In–Sn–Zn oxide (In:Sn:Zn = 4:1:1)", "defect": "one H in an oxygen vacancy", "series": "Single H atoms in oxygen vacancies in amorphous In–Sn–Zn oxide (In:Sn:Zn = 4:1:1), from site to site", "method": "Plane-wave PAW DFT in our DFT code, at the one k-point (¼, ¼, ¼) and at the film's own fixed lattice. r²SCAN found the structures, with the middle of a smooth cutoff at 330 eV in the searches and then at 540 eV. HSE06, DD-PBE0 and HISS are single points at those structures, at 510 eV. DD-PBE0 has 1/ε∞ = 0.248 of exact exchange, by the film's calculated ε∞, and HISS is a double range-separated hybrid. An even number of electrons was relaxed without spin, and then tested for a lower magnetic state in r²SCAN, but in the hybrids only at saddles with a narrow gap. \"HSE06, relaxed\" is no single point, but has each structure converged again in HSE06. At each charge DFT relaxed starting structures about the site, and for a full shell that stayed there a learned potential proposed more. The lowest form at the site was taken, which needn't be the lowest in the cell. Where hops were searched, it then settled, step by step, into any lower minimum that it reaches with its electrons kept, either over less than 0.2 eV or, if that minimum is no hop away, by a way no higher than its lowest hop. Values are for the settled form unless they say otherwise. Only forms with the H on metal were searched, and a hydroxyl beside trapped electrons may lie lower, as one did by 1.1 eV in r²SCAN in a cell of amorphous SnO₂. Further electrons count as the defect's if a metal within 4.2 Å of the H has a good share of them, so their trap may be a new bond beside it. Some starts at −1 moved metals, an O or the H by 1 to 3 Å to make room for one, and how fast such a form arises is unknown. The learned potential followed up only the first round of those starts, and only where that gave a new or lower form. A formation energy has the Fermi level at the conduction edge, counts O from ½O₂ and H from ½H₂ at rest, and has Kumagai and Oba's correction for a charge's images. A level (q/q′) is the Fermi level at which those charges tie. Levels are counted from the same method's conduction edge in the perfect cell, with its atoms at rest, so a negative one is in the gap and a positive one in the band. That edge is at Γ, from a 2×2×2 mesh. Electrons that spread over more than a quarter of the atoms are the band's, and give no value. Atoms' shares and charges, lengths and harmonic wavenumbers are r²SCAN's. A free energy adds the ideal gas and three modes for each atom that comes or goes, and no other change in the film's vibrations or edges. To see whether the glass itself had relaxed, each full shell's form was undone, with any missing O put back in the best of up to 25 holes. A form one hop away wasn't, and may include such a gain. It's the end of one of the lowest few hops, and others may end lower. A metal counts as bonded to O and to H within 2.65 and 2.45 Å for In, 2.6 and 2.35 Å for Sn and 2.5 and 2.25 Å for Zn. A bond to O is broken or made if it passes that by 0.15 Å on both sides. Coordinates are in Å from the O, the vacant site, the H or the middle of two H.", "film's_making": "The film is modelled by 6 cubic and periodic cells of 150 atoms, with no surface and no hydrogen of their own. They're fully oxidised (In at +3, Sn at +4, Zn at +2), so no cation dopes them, and they have no carriers. A learned potential cooled each from a melt, at 30 K/ps from 1,900 to 700 K, at no pressure. Its cations began mixed at random, and cells so small can't show whether they would separate. r²SCAN relaxed the cells to zero pressure, though a cube keeps a shear stress, mostly of 1 to 2 GPa, and aged them: it put a vacancy (neutral, and +2) or a proton at each O, or a hydride beside each metal atom, relaxed, undid that and relaxed again, and kept forms that were over 0.04 eV lower with no O–O or metal–metal bond. A wider search can still find lower ones. A sputtered or ALD film isn't made so, and its structure may differ.", "known_errors": "A random sample of defects was repeated, across some tens of amorphous oxides of In or Sn with various other cations. At the same structures, 34 r²SCAN levels differed in VASP by 0.03 eV, and 70 formation energies by 0.05 (root mean squares; 2 and 4% of the gap). From each method's conduction edge, 136 levels lay on average 0.53 eV higher in r²SCAN than in the RPA with G₀W₀'s edge, and 0.38 higher in HSE06 (20 and 14% of G₀W₀'s gap). DD-PBE0's and HISS's differed from the RPA's by 2 and 4% of it (root mean squares), though their gaps are 19 and 23% wider. None of those was a one-electron level, or that of a hydroxyl's own search. The following tests are of the same methods in amorphous In–Ga–Zn oxides, and not in this film. At 34 sites r²SCAN's search was repeated with twice the effort and another seed. Of their 60 forms, 49 kept their energy within 0.05 eV. Seven came out lower, by up to 0.4 eV (about 30% of r²SCAN's gap), and four higher, by up to 0.75. Forms in five compositions were relaxed again in cells eight times as large, in r²SCAN at the lower cutoff and with no new search. Some bare vacancies then gave their electrons to the band, and fell by 0.4 to 1.5 eV (30% of r²SCAN's gap or more), so the small cell can hold forms that a film wouldn't. They were all three neutral ones whose filled level lay within 0.3 eV of the conduction edge, three of 13 from there to 0.7, and seven of nine at +1 within 0.6, but none of 13 deeper forms. With electrons kept at the defect, 39 levels moved by 0.05 eV (root mean square; 4% of that gap), and 81 formation energies by 0.06, but 20 others, in which more than five atoms move over 0.5 Å, by 0.18 (15%). Those tests were made before starts that rearrange the film were added at −1. With about twice the starts, that form's energy then stayed within 0.05 eV at 11 of 16 sites, fell at two, by up to 0.7 eV (about half of r²SCAN's gap), and rose at three, by up to 0.5. In cells eight times as large, 20 forms with two electrons trapped beside one H were relaxed again too. Five of the nine whose filled level lay over r²SCAN's conduction edge or within 0.3 eV of it gave them to the band, but none of 11 deeper ones. With their electrons kept, their levels moved by 0.05 eV (root mean square; 3% of r²SCAN's gap).", "lab_check": "Nothing that this method gives for defects in this film has been checked against measurements. Against six measured amorphous oxides with Sn or Mg, HSE06's gaps were on average 31% too narrow, and HISS's and DD-PBE0's 12 and 15% off (root mean squares). What follows is of the same method in oxides of In, Ga and Zn alone. We found no measured thermodynamic level or formation energy of this defect in an amorphous film, so those and their trends with composition are unchecked. In crystalline ZnO, r²SCAN makes H on an O site a shallow donor, as is observed. Five of hydrogen's harmonic wavenumbers in crystalline ZnO and In₂O₃ were 5.3% from measured ones in r²SCAN (root mean square, with the stretches' anharmonicity taken out), which just misses our bar of 5%. This defect's two were 8% low and 5% high. HSE06's gap of amorphous InGaZnO₄ is 21% under measured ones, and DD-PBE0's and HISS's are 8 to 9% over.", "cell": {"atoms": "In40 Sn10 Zn10 O90", "side_Å": 12.44, "film's_density_g/cm³": 6.72}, "site": "cell 4, site 140 (In3Sn), an O that was chosen at random, apart from its cell's others", "that_O_in_the_perfect_film": {"its_metals_(and_how_many_O_each_has)": "Sn at 2.04 Å (5 O), In at 2.17 Å (6 O), In at 2.18 Å (6 O), In at 2.53 Å (7 O)", "Bader_charge_e": -1.3, "electron's_potential_energy_over_the_mean_at_O_eV": -0.07, "atoms_within_3.5_Å_xyz": "O 0.00 0.00 0.00; Sn 0.30 0.15 -2.01; In -1.27 1.70 0.42; In 1.42 -1.01 1.31; In -1.60 -1.63 1.09; O -2.64 0.11 0.48; O -0.62 2.03 -1.88; O 0.71 2.81 0.24; O 0.94 -1.73 -2.15; O 0.40 -2.79 0.81; O -0.39 -1.04 2.76; O 2.91 -0.79 -0.15; O 1.91 1.30 -2.03; O -1.95 -2.28 -0.98; Zn -2.90 -0.62 -1.35; O 1.94 0.52 2.67; Zn -0.13 -3.23 -1.16"}, "cell's_gap_eV": {"r²SCAN": 0.9, "HSE06": 1.91, "DD-PBE0": 2.58, "HISS": 2.82, "HSE06, relaxed": 1.98}, "calculated_static_permittivity_in_the_correction": 15.4, "charges": [{"charge": "+1", "starting_structures": "25, of which 4 went to another place or bonding", "hydrogen_is": "H on metal", "hydrogen": [{"nearest_O_Å": 2.282, "its_metals": "In at 1.91 Å (5 O), Sn at 1.96 Å (5 O)", "Bader_charge_e": -0.46}], "from_the_chosen_site_Å": 0.82, "film's_change": {"furthest_move": "O by 1.44 Å", "move_over_0.5_Å": "2 O", "bonds_made": "1 In–O and 1 Sn–O"}, "atoms_within_3.5_Å_xyz": "H 0.00 0.00 0.00; In 0.71 -1.27 1.23; Sn -0.61 -0.04 -1.87; O -2.24 -0.13 -0.43; O 2.22 -1.06 -0.24; O 0.09 2.53 0.06; O 1.08 1.03 -2.17; In -2.00 1.91 0.26; O 0.12 -1.92 -2.08; O 1.21 0.26 2.59; In 1.57 2.10 1.53; O -1.20 -1.21 2.55; O -0.39 -3.01 0.69; O -1.42 1.96 -1.97; In -2.36 -1.90 0.92", "H's_wavenumbers_cm⁻¹": [1400, 853, 831], "formation_energy_eV": {"r²SCAN": 2.3, "HSE06": 2.19, "DD-PBE0": 2.5, "HISS": 2.81, "HSE06, relaxed": 2.25}, "of_which_the_images'_correction_in_r²SCAN_eV": 0.08, "a_lower_form_one_hop_away": {"hop": "from H on metal to a hydroxyl", "barrier_in_r²SCAN_eV": 0.31, "formation_energy_eV": {"r²SCAN": 1.89, "HSE06": 1.65, "DD-PBE0": 1.97, "HISS": 2.33, "HSE06, relaxed": 1.69}}, "to_add_for_a_free_energy_eV": {"for its O, against 0.2 bar of O₂": {"100 °C": -0.39}, "for its H, against 0.05 bar of H₂": {"100 °C": 0.31}, "note": "Those two gases can't be in equilibrium together. In H₂, water sets a far lower potential for O, which wasn't calculated."}}, {"charge": "0", "starting_structures": "5, of which 5 gave electrons to the conduction band", "no_form": "r²SCAN found none here, and the hybrids weren't tried."}, {"charge": "−1", "starting_structures": "86, of which 77 gave electrons to the conduction band and 3 trapped their charge elsewhere in the film", "hydrogen_is": "H on metal", "hydrogen": [{"nearest_O_Å": 2.534, "its_metals": "In at 1.86 Å (5 O), In at 2.12 Å (5 O)", "Bader_charge_e": -0.49}], "trapped_electrons": {"of_the_highest_filled_level": "Sn with 4 O has 23% (and gains 0.83 e)"}, "from_the_chosen_site_Å": 0.79, "film's_change": {"furthest_move": "O by 0.45 Å", "bonds_broken": "1 In–O", "bonds_made": "1 In–O"}, "atoms_within_3.5_Å_xyz": "H 0.00 0.00 0.00; In 1.08 -1.32 0.73; In -1.54 1.44 -0.24; O 0.39 2.48 -0.34; O -2.59 -0.32 -0.22; O 1.63 0.15 2.17; O -0.69 -1.49 2.26; Sn -0.27 -0.30 -2.80; O 2.56 -1.17 -0.77; In -1.93 -2.12 0.57; In 1.94 1.99 1.05; O 1.40 0.89 -2.60; O 0.06 -3.09 0.16; O -1.08 1.95 -2.43; O -2.22 1.97 1.73", "H's_wavenumbers_cm⁻¹": [1450, 724, 560], "trapped_electrons'_Kohn–Sham_level_eV": {"r²SCAN": 0.6, "HSE06": 0.32, "DD-PBE0": -0.27, "HISS": 0.03, "HSE06, relaxed": -0.23}, "formation_energy_eV": {"r²SCAN": 4.38, "HSE06": 4.15, "DD-PBE0": 3.89, "HISS": 4.31, "HSE06, relaxed": 3.97}, "of_which_the_images'_correction_in_r²SCAN_eV": 0.09, "to_add_for_a_free_energy_eV": {"for its O, against 0.2 bar of O₂": {"100 °C": -0.39}, "for its H, against 0.05 bar of H₂": {"100 °C": 0.28}, "note": "Those two gases can't be in equilibrium together. In H₂, water sets a far lower potential for O, which wasn't calculated."}}], "level_(+1/−1)_from_the_conduction_edge_eV": {"r²SCAN": 1.04, "HSE06": 0.98, "DD-PBE0": 0.7, "HISS": 0.75, "HSE06, relaxed": 0.86}, "that_level_with_the_lower_forms_one_hop_away_eV": {"r²SCAN": 1.25, "HSE06": 1.25, "DD-PBE0": 0.96, "HISS": 0.99, "HSE06, relaxed": 1.14}, "stable_charge_at_the_conduction_edge,_before_any_hop": {"r²SCAN": "+1", "HSE06": "+1", "DD-PBE0": "+1", "HISS": "+1", "HSE06, relaxed": "+1"}, "those_methods_agree_on_it": true, "notes": ["At charge −1, in r²SCAN, HSE06, DD-PBE0, HISS and relaxed HSE06, the highest filled level lies over the conduction edge or within 0.3 eV of it, so in a larger cell the band may take its electrons."], "note_on_the_runs": "A run of rough relaxations has up to four, with the time of all and the steps of the longest.", "run_times": ["rough r²SCAN relaxations of a search, in our DFT code, 38 runs (150 atoms): 55 to 897 s each on 4 vCPUs (AMD EPYC, AMD EPYC 9755, Intel Xeon).", "relaxations with a learned potential, and not DFT, 2 runs (150 atoms): 5 s each on one shared H100.", "r²SCAN relaxation and single point, in our DFT code, 4 runs (150 atoms): 199 to 334 s each on 8 vCPUs (AMD EPYC 9755, Intel Xeon).", "single points in HSE06, DD-PBE0, HISS, with the search for lower states, in our DFT code, 3 runs (150 atoms): 37 to 52 s each on one H100.", "HSE06 relaxation and single point, in our DFT code, 3 runs (150 atoms): 21 to 28 s each on one H100.", "r²SCAN force constants by finite differences, in our DFT code, 3 runs (150 atoms): 253 to 323 s each on 8 vCPUs (AMD EPYC 9755).", "the molecule O₂ in each method, in our DFT code (2 atoms): 44 s on one H200.", "the molecule H₂ in each method, in our DFT code (2 atoms): 56 s on one H200.", "single points in r²SCAN, HSE06, DD-PBE0, HISS, with the search for lower states, in our DFT code (150 atoms): 99 s on one H100.", "single points in HSE06, with the search for lower states, in our DFT code (150 atoms): 33 s on one H100."]}